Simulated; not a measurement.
{"series": "Wet etching by H₃PO₄, with 3 further water molecules: Si(OH)₃ bound to a metal through O", "what_changes": "the group that leaves", "about": "These values are gathered from the members' own records, and the series may have further members that aren't given here. A pair of members is compared in the methods that have both. The methods disagree on it if two put it in opposite orders, each by more than any stated margin, and it's otherwise too close to tell if one is within that margin. Signs are counted likewise. A percentage is null where the mean size is within the margin. Agreement between methods doesn't show that they're right.", "quantities": [{"quantity": "the free-energy barrier at 25 °C, in kJ/mol, as the largest rise from the separate reactants, their complex or an intermediate", "methods_and_checks": ["Each cluster is a free molecule, whose name gives the bond that breaks after a dash, or as atoms 1 and 2 of its SMILES, and one step's rate isn't a film's etch rate. The functionals' values are def2-TZVPD single points by PySCF 2.15.1, in SMD water unless another continuum is named, on B3LYP-D4's structures, which a learned potential proposed, and with B3LYP-D4's vibrations. Any CCSD(T) is Psi4 1.11's DLPNO, with MP2's correction to the basis limit and ωB97M-V's solvation. The separate reactants are the cluster alone, and the etchant with its waters, each at 1 mol/L but for water, which is pure. Every method's barrier is along the path whose top is the lowest found by ωB97M-V, though it may start from a minimum beside that path, and every method's highest free energy is on that same path, which needn't be the lowest by the other methods. These calculations missed their check against measurements. ωB97M-V's barriers are 13 kJ/mol (17%) off on average for molecules in water, and order 49 of 53 clearly different pairs rightly, but its differences are about as far off as the measured ones are large. Against films' etch rates it's 27 kJ/mol (30%) off for Si, Ge and their compounds, and 44 (54%) too low for metals' oxides. It orders only 24 of 35 clear pairs of films rightly, and wrongly makes nitride faster than silica in dilute HF, and Ge slower than Si in H₂O₂.", "A metal starts with at most four neighbours here, fewer than it has in many solids, and so may react far more easily than its film. Its levels include its uptake of water, which is taken to be fast, so they aren't like for like with a nonmetal's. It can take up only the case's own few waters, which it shares with any second metal, so it may still have too few."], "members": [{"member": "Si(OH)₃–OAl(OH)₂(H₂O)", "note": "Associative.", "ωB97M-V": 62.0, "PBE0-D3(BJ)": 61.6, "r²SCAN-D4": 66.2, "LC-ωPBE-D3(BJ)": 64.5}, {"member": "Si(OH)₃–OAl(OH)₃⁻", "note": "Associative. Its record lists a doubt.", "ωB97M-V": 71.6, "PBE0-D3(BJ)": 80.1, "r²SCAN-D4": 78.6, "LC-ωPBE-D3(BJ)": 74.3, "ωB97M-V in C-PCM": 77.8}, {"member": "Si(OH)₃–OGa(OH)₂(H₂O)", "note": "Associative.", "ωB97M-V": 58.5, "r²SCAN-D4": 58.7, "LC-ωPBE-D3(BJ)": 61.8, "ωB97M-V in C-PCM": 69.4}, {"member": "Si(OH)₃–OTi(OH)₃", "note": "Associative.", "ωB97M-V": 58.7, "PBE0-D3(BJ)": 65.1, "r²SCAN-D4": 64.9, "LC-ωPBE-D3(BJ)": 54.3, "ωB97M-V in C-PCM": 65.8}, {"member": "Si(OH)₃–OZr(OH)₃", "note": "Associative.", "ωB97M-V": 68.7, "PBE0-D3(BJ)": 74.4, "r²SCAN-D4": 70.2, "ωB97M-V in C-PCM": 69.3}, {"member": "Si(OH)₃–OHf(OH)₃", "note": "Associative.", "ωB97M-V": 73.9, "PBE0-D3(BJ)": 82.7, "r²SCAN-D4": 78.6, "LC-ωPBE-D3(BJ)": 75.3, "ωB97M-V in C-PCM": 83.7}, {"member": "Si(OH)₃–OSn(OH)₃", "note": "Associative.", "ωB97M-V": 50.7, "PBE0-D3(BJ)": 58.0, "r²SCAN-D4": 54.5, "LC-ωPBE-D3(BJ)": 51.5, "ωB97M-V in C-PCM": 62.2}]}, {"quantity": "the path's highest free energy above the separate reactants at 25 °C, in kJ/mol", "methods_and_checks": ["Each cluster is a free molecule, whose name gives the bond that breaks after a dash, or as atoms 1 and 2 of its SMILES, and one step's rate isn't a film's etch rate. The functionals' values are def2-TZVPD single points by PySCF 2.15.1, in SMD water unless another continuum is named, on B3LYP-D4's structures, which a learned potential proposed, and with B3LYP-D4's vibrations. Any CCSD(T) is Psi4 1.11's DLPNO, with MP2's correction to the basis limit and ωB97M-V's solvation. The separate reactants are the cluster alone, and the etchant with its waters, each at 1 mol/L but for water, which is pure. Every method's barrier is along the path whose top is the lowest found by ωB97M-V, though it may start from a minimum beside that path, and every method's highest free energy is on that same path, which needn't be the lowest by the other methods. These calculations missed their check against measurements. ωB97M-V's barriers are 13 kJ/mol (17%) off on average for molecules in water, and order 49 of 53 clearly different pairs rightly, but its differences are about as far off as the measured ones are large. Against films' etch rates it's 27 kJ/mol (30%) off for Si, Ge and their compounds, and 44 (54%) too low for metals' oxides. It orders only 24 of 35 clear pairs of films rightly, and wrongly makes nitride faster than silica in dilute HF, and Ge slower than Si in H₂O₂.", "A metal starts with at most four neighbours here, fewer than it has in many solids, and so may react far more easily than its film. Its levels include its uptake of water, which is taken to be fast, so they aren't like for like with a nonmetal's. It can take up only the case's own few waters, which it shares with any second metal, so it may still have too few."], "members": [{"member": "Si(OH)₃–OAl(OH)₂(H₂O)", "ωB97M-V": 38.4, "PBE0-D3(BJ)": 39.0, "r²SCAN-D4": 29.8, "LC-ωPBE-D3(BJ)": 39.0, "ωB97M-V in C-PCM": 35.9}, {"member": "Si(OH)₃–OAl(OH)₃⁻", "ωB97M-V": 53.3, "PBE0-D3(BJ)": 50.9, "r²SCAN-D4": 46.0, "LC-ωPBE-D3(BJ)": 55.8, "ωB97M-V in C-PCM": 49.0}, {"member": "Si(OH)₃–OGa(OH)₂(H₂O)", "ωB97M-V": 37.0, "r²SCAN-D4": 27.4, "LC-ωPBE-D3(BJ)": 45.5, "ωB97M-V in C-PCM": 45.6}, {"member": "Si(OH)₃–OTi(OH)₃", "ωB97M-V": 37.9, "PBE0-D3(BJ)": 50.1, "r²SCAN-D4": 37.9, "LC-ωPBE-D3(BJ)": 37.7, "ωB97M-V in C-PCM": 42.7}, {"member": "Si(OH)₃–OZr(OH)₃", "ωB97M-V": 6.4, "PBE0-D3(BJ)": 21.0, "r²SCAN-D4": 4.8, "LC-ωPBE-D3(BJ)": 10.5, "ωB97M-V in C-PCM": -9.9}, {"member": "Si(OH)₃–OHf(OH)₃", "ωB97M-V": -2.7, "PBE0-D3(BJ)": 16.6, "r²SCAN-D4": 0.9, "LC-ωPBE-D3(BJ)": 2.4, "ωB97M-V in C-PCM": -12.7}, {"member": "Si(OH)₃–OSn(OH)₃", "ωB97M-V": 5.6, "PBE0-D3(BJ)": 14.6, "r²SCAN-D4": -4.8, "LC-ωPBE-D3(BJ)": 5.0, "ωB97M-V in C-PCM": 10.6}]}, {"quantity": "the free energy of the whole reaction with the neutral reagent, between separate molecules with no explicit water at 25 °C, in kJ/mol", "methods_and_checks": ["Each cluster is a free molecule, whose name gives the bond that breaks after a dash, or as atoms 1 and 2 of its SMILES, and one step's rate isn't a film's etch rate. The functionals' values are def2-TZVPD single points by PySCF 2.15.1, in SMD water unless another continuum is named, on B3LYP-D4's structures, which a learned potential proposed, and with B3LYP-D4's vibrations. Any CCSD(T) is Psi4 1.11's DLPNO, with MP2's correction to the basis limit and ωB97M-V's solvation. The separate reactants are the cluster alone, and the etchant with its waters, each at 1 mol/L but for water, which is pure.", "Against eight measured equilibria, ωB97M-V's net reactions are 28 kJ/mol (109%) too favourable for the four in which HF replaces a borate's OH, and 6 (47%) off on average for the rest."], "members": [{"member": "Si(OH)₃–OAl(OH)₂(H₂O)", "ωB97M-V": 23.4, "PBE0-D3(BJ)": 25.3, "r²SCAN-D4": 26.0, "LC-ωPBE-D3(BJ)": 23.5, "CCSD(T)": 23.1, "ωB97M-V in C-PCM": 28.5}, {"member": "Si(OH)₃–OAl(OH)₃⁻", "ωB97M-V": 31.3, "PBE0-D3(BJ)": 32.4, "r²SCAN-D4": 33.8, "LC-ωPBE-D3(BJ)": 30.5, "CCSD(T)": 30.7, "ωB97M-V in C-PCM": 37.2}, {"member": "Si(OH)₃–OGa(OH)₂(H₂O)", "ωB97M-V": 17.7, "PBE0-D3(BJ)": 19.4, "r²SCAN-D4": 20.3, "LC-ωPBE-D3(BJ)": 17.7, "CCSD(T)": 16.2, "ωB97M-V in C-PCM": 22.1}, {"member": "Si(OH)₃–OTi(OH)₃", "ωB97M-V": 10.5, "PBE0-D3(BJ)": 12.1, "r²SCAN-D4": 12.1, "LC-ωPBE-D3(BJ)": 10.4, "CCSD(T)": 14.5, "ωB97M-V in C-PCM": 8.1}, {"member": "Si(OH)₃–OZr(OH)₃", "ωB97M-V": 20.1, "PBE0-D3(BJ)": 20.3, "r²SCAN-D4": 19.4, "LC-ωPBE-D3(BJ)": 20.5, "CCSD(T)": 21.5, "ωB97M-V in C-PCM": 18.0}, {"member": "Si(OH)₃–OHf(OH)₃", "ωB97M-V": 22.6, "PBE0-D3(BJ)": 22.4, "r²SCAN-D4": 21.6, "LC-ωPBE-D3(BJ)": 22.6, "CCSD(T)": 23.4, "ωB97M-V in C-PCM": 21.1}, {"member": "Si(OH)₃–OSn(OH)₃", "ωB97M-V": 1.0, "PBE0-D3(BJ)": 1.2, "r²SCAN-D4": 1.3, "LC-ωPBE-D3(BJ)": 1.0, "CCSD(T)": 0.4, "ωB97M-V in C-PCM": 0.3}], "agreement": {"margin": 4.0, "all methods": {"on_each_member's_sign": {"agree": 6, "disagree": 0, "too_close_to_tell": 1}, "on_each_pair's_order": {"agree": 15, "disagree": 1, "too_close_to_tell": 5}}, "PBE0-D3(BJ) against ωB97M-V": {"on_each_member's_sign": {"agree": 6, "disagree": 0, "too_close_to_tell": 1}, "on_each_pair's_order": {"agree": 16, "disagree": 0, "too_close_to_tell": 5}, "mean_difference": 0.929, "mean_absolute_difference_as_percent_of_the_mean_size": 5.5, "mean_absolute_difference_in_changes_between_members_as_percent_of_their_mean_size": 8.8}, "r²SCAN-D4 against ωB97M-V": {"on_each_member's_sign": {"agree": 6, "disagree": 0, "too_close_to_tell": 1}, "on_each_pair's_order": {"agree": 16, "disagree": 0, "too_close_to_tell": 5}, "mean_difference": 1.13, "mean_absolute_difference_as_percent_of_the_mean_size": 8.9, "mean_absolute_difference_in_changes_between_members_as_percent_of_their_mean_size": 16.1}, "LC-ωPBE-D3(BJ) against ωB97M-V": {"on_each_member's_sign": {"agree": 6, "disagree": 0, "too_close_to_tell": 1}, "on_each_pair's_order": {"agree": 17, "disagree": 0, "too_close_to_tell": 4}, "mean_difference": -0.0571, "mean_absolute_difference_as_percent_of_the_mean_size": 1.1, "mean_absolute_difference_in_changes_between_members_as_percent_of_their_mean_size": 3.3}, "CCSD(T) against ωB97M-V": {"on_each_member's_sign": {"agree": 6, "disagree": 0, "too_close_to_tell": 1}, "on_each_pair's_order": {"agree": 16, "disagree": 0, "too_close_to_tell": 5}, "mean_difference": 0.457, "mean_absolute_difference_as_percent_of_the_mean_size": 7.3, "mean_absolute_difference_in_changes_between_members_as_percent_of_their_mean_size": 18.0}, "ωB97M-V in C-PCM against ωB97M-V": {"on_each_member's_sign": {"agree": 6, "disagree": 0, "too_close_to_tell": 1}, "on_each_pair's_order": {"agree": 16, "disagree": 0, "too_close_to_tell": 5}, "mean_difference": 1.24, "mean_absolute_difference_as_percent_of_the_mean_size": 17.5, "mean_absolute_difference_in_changes_between_members_as_percent_of_their_mean_size": 37.2}}}]}